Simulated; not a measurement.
{"formula": "Pd3Al7", "space_group": "Im-3m", "property": "relaxed structure and formation energy", "method": {"name": "r²SCAN", "program": "dft", "known_error": "On alloys and other crystals with few anions or none in our tests, it missed measured formation enthalpies by 0.05 eV per atom and volumes by 1.5% on average. Its competing phases and elements may have used any of our builds. Put on one zero, their energies agreed within 0.13 meV per atom in nine of ten, but about one magnetic run in fifty ended in another state."}, "notes": ["A learned potential took the relaxation's first steps, and DFT finished it. No distortion of lower symmetry was looked for, except any that an order of spins or orbitals brings, so the crystal may be unstable against one.", "The hull is built from a list of measured and predicted phases of these elements, in the same method. Most of those were relaxed by a learned potential and then loosely by DFT, which in a few left the potential's cell as it was.", "In our tests the cohesive energies of 22 transition metals missed by 0.4 eV per atom on average, and a compound carries its elements' errors in proportion.", "The states at the Fermi level are averaged over about 0.1 eV.", "A label such as Al1 counts that element's sites, in the structure's order.", "The formation energy is relative to fcc Pd (ferromagnetic in r²SCAN, unlike the real metal; the moments lower that metal by about 10 meV per Pd atom) and fcc Al.", "Our list of phases has no other structure of this formula, so none was compared."], "values": {"formation_energy_eV_per_atom": -0.553, "energy_above_hull_meV_per_atom": 51, "cohesive_energy_eV_per_atom": 4.3, "band_gap_eV": 0.0, "states_at_fermi_level_per_eV_per_atom": 0.25, "unenhanced_sommerfeld_coefficient_mJ_per_K2_per_mol_of_atoms": 0.58, "density_g_per_cm3": 5.09, "volume_Å3_per_atom": 16.59, "magnetic_order": "none", "dimensions_of_bonding": 3, "is_polar": false, "nearest_neighbours_Å": {"Pd–Al": 2.55}, "neighbours": {"Pd": "8 Al (4 at 2.55 and 4 at 2.57 Å) and 1 Pd at 2.73 Å", "Al1": "4 Pd at 2.57 Å and 4 Al at 3.08 Å", "Al2": "3 Pd at 2.55 Å and 4 Al (1 at 2.67 and 3 at 2.82 Å)"}, "lowest_mixture_of_other_formulas": [{"formula": "Pd8Al21", "space_group": "I4_1/a", "share_of_atoms": 0.806, "formation_energy_eV_per_atom": -0.556, "structure_is_from": "the Materials Project"}, {"formula": "Pd2Al3", "space_group": "P-3m1", "share_of_atoms": 0.194, "formation_energy_eV_per_atom": -0.804, "structure_is_from": "the Materials Project"}], "energy_above_that_mixture_meV_per_atom": 51}, "structure": {"cell": {"a": 8.722}, "sites": [["Pd", "12e", 0.3434, 0, 0], ["Al", "12d", 0.25, 0, 0.5], ["Al", "16f", 0.1616, 0.1616, 0.1616]], "relaxed_in": "r²SCAN", "before_relaxation": {"source": "a calculated one from the Open Quantum Materials Database", "space_group": "Im-3m", "cell": {"a": 8.768}, "sites": [["Pd", "12e", 0.343, 0, 0], ["Al", "12d", 0.25, 0, 0.5], ["Al", "16f", 0.1623, 0.1623, 0.1623]]}}, "notes_on_the_results": {"notes": ["The relaxed crystal is itself among the listed phases, one built by analogy with a form of Pd₃Ga₇.", "No lower state came from starting with parallel spins.", "Its electrons could fill whole bands, but these overlap the next by at least 1.95 eV."]}, "run_times": {"relaxation_and_ground_state": ["The learned potential PET-MAD, first guess at the structure, which DFT may not use (20 atoms): 11 s on 4 vCPUs (Intel Xeon).", "r²SCAN single point, 4 runs (20 atoms): from 4 s (5×5×5 k-mesh, light settings) to 30 s (5×5×5 k-mesh, spin-polarised, light settings) on 4 vCPUs, summing to 60 s.", "r²SCAN single point (20 atoms, 7×7×7 k-mesh): 6 s on 16 vCPUs (AMD EPYC).", "r²SCAN relaxation (20 atoms, 5×5×5 k-mesh, 5 steps): 15 s on 4 vCPUs (Intel Xeon 6975P-C).", "r²SCAN single point with band energies (20 atoms, 6×6×6 k-mesh, bands at 47 k-points): 23 s on 4 vCPUs (Intel Xeon 6975P-C).", "Together these used 8.9 vCPU-minutes."]}}